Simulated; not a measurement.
{"formula": "SiC", "space_group": "R3m", "property": "electronic permittivity and Born charges", "method": {"name": "HSE06 perturbation theory, with the ions held, on the structure from r²SCAN", "program": "dft", "known_error": "In our tests of HSE06 on 19 crystals without moments, the electronic permittivity was typically 2% from the measured one, and at worst 35% too low."}, "notes": ["The indices and the reflectance, at normal incidence, hold well below the gap and above the vibrations, and the polarisability is by Clausius and Mossotti's relation. A single permittivity is a mean over directions, and the single index and the reflectance follow from the mean electronic permittivity. The principal indices are listed lowest first, and the birefringence is their spread.", "Tensors have x along a and y in the plane of a and b, and a Born tensor is that of the atom at its site's listed position, with a row for each direction of the field. An element's sites are numbered in the structure's order.", "The structure's stability wasn't tested in HSE06.", "The remaining notes are on the crystal's structure and ground state.", "The gap in r²SCAN is typically 20 to 30% too narrow, by our tests."], "structure": {"cell": {"a": 3.078, "c": 83.093}, "sites": [["Si", "3a", 0, 0, 0], ["Si", "3a", 0, 0, 0.0606], ["Si", "3a", 0, 0, 0.1213], ["Si", "3a", 0, 0, 0.2424], ["Si", "3a", 0, 0, 0.3031], ["Si", "3a", 0, 0, 0.4243], ["Si", "3a", 0, 0, 0.5152], ["Si", "3a", 0, 0, 0.6061], ["Si", "3a", 0, 0, 0.697], ["Si", "3a", 0, 0, 0.8182], ["Si", "3a", 0, 0, 0.8788], ["C", "3a", 0, 0, 0.0227], ["C", "3a", 0, 0, 0.0833], ["C", "3a", 0, 0, 0.144], ["C", "3a", 0, 0, 0.2652], ["C", "3a", 0, 0, 0.3258], ["C", "3a", 0, 0, 0.4471], ["C", "3a", 0, 0, 0.538], ["C", "3a", 0, 0, 0.6289], ["C", "3a", 0, 0, 0.7198], ["C", "3a", 0, 0, 0.8409], ["C", "3a", 0, 0, 0.9016]], "relaxed_in": "r²SCAN", "starting_structure": "a calculated one from the Materials Project"}, "values": {"electronic_permittivity": 6.45, "refractive_index": 2.54, "principal_refractive_indices": [2.528, 2.528, 2.567], "birefringence": 0.039, "reflectance_below_the_gap": 0.189, "electronic_polarisability_Å3_per_formula_unit": 3.18, "electronic_permittivity_tensor": [[6.39, 0, 0], [0, 6.39, 0], [0, 0, 6.59]], "born_charges_e": [{"site": "Si1", "mean": 2.75, "tensor": [[2.73, 0, 0], [0, 2.73, 0], [0, 0, 2.79]]}, {"site": "Si2", "mean": 2.78, "tensor": [[2.71, 0, 0], [0, 2.71, 0], [0, 0, 2.9]]}, {"site": "Si3", "mean": 2.77, "tensor": [[2.71, 0, 0], [0, 2.71, 0], [0, 0, 2.9]]}, {"site": "Si4", "mean": 2.75, "tensor": [[2.73, 0, 0], [0, 2.73, 0], [0, 0, 2.79]]}, {"site": "Si5", "mean": 2.77, "tensor": [[2.71, 0, 0], [0, 2.71, 0], [0, 0, 2.89]]}, {"site": "Si6", "mean": 2.69, "tensor": [[2.71, 0, 0], [0, 2.71, 0], [0, 0, 2.64]]}, {"site": "Si7", "mean": 2.68, "tensor": [[2.71, 0, 0], [0, 2.71, 0], [0, 0, 2.64]]}, {"site": "Si8", "mean": 2.68, "tensor": [[2.71, 0, 0], [0, 2.71, 0], [0, 0, 2.64]]}, {"site": "Si9", "mean": 2.68, "tensor": [[2.71, 0, 0], [0, 2.71, 0], [0, 0, 2.64]]}, {"site": "Si10", "mean": 2.75, "tensor": [[2.73, 0, 0], [0, 2.73, 0], [0, 0, 2.8]]}, {"site": "Si11", "mean": 2.77, "tensor": [[2.71, 0, 0], [0, 2.71, 0], [0, 0, 2.89]]}, {"site": "C1", "mean": -2.74, "tensor": [[-2.7, 0, 0], [0, -2.7, 0], [0, 0, -2.82]]}, {"site": "C2", "mean": -2.73, "tensor": [[-2.69, 0, 0], [0, -2.69, 0], [0, 0, -2.8]]}, {"site": "C3", "mean": -2.74, "tensor": [[-2.72, 0, 0], [0, -2.72, 0], [0, 0, -2.78]]}, {"site": "C4", "mean": -2.74, "tensor": [[-2.7, 0, 0], [0, -2.7, 0], [0, 0, -2.82]]}, {"site": "C5", "mean": -2.73, "tensor": [[-2.72, 0, 0], [0, -2.72, 0], [0, 0, -2.77]]}, {"site": "C6", "mean": -2.73}, {"site": "C7", "mean": -2.73}, {"site": "C8", "mean": -2.73}, {"site": "C9", "mean": -2.73, "tensor": [[-2.73, 0, 0], [0, -2.73, 0], [0, 0, -2.74]]}, {"site": "C10", "mean": -2.74, "tensor": [[-2.7, 0, 0], [0, -2.7, 0], [0, 0, -2.82]]}, {"site": "C11", "mean": -2.73, "tensor": [[-2.72, 0, 0], [0, -2.72, 0], [0, 0, -2.77]]}]}, "measured": ["Measured on SiC (phase not stated): electronic permittivity 6.52 (300 K).", "Measured on SiC (α): electronic permittivity 6.7 (from n squared).", "Measured on SiC (phase not stated): electronic permittivity 6.7 (table mostly at 300 K).", "Measured on SiC (moissanite): refractive index 2.65 (single crystal, synthetic gemstone).", "Measured on SiC (moissanite, P63mc): refractive index 2.69 (single crystal).", "Measured on SiC (wurtzite, P63mc): refractive index 2.648 (at 589.5 nm).", "Measured on SiC (hexagonal (synthetic moissanite), P63mc): size of the birefringence 0.043 (single crystal, at 589 nm).", "Measured on SiC (phase not stated): size of the birefringence 0.043 (single crystal, at 589 nm).", "Measured on SiC (moissanite, P63mc): size of the birefringence 0.043 (synthetic)."], "ground_state": {"method": "r²SCAN", "program": "dft", "energy_above_hull_meV_per_atom": 0, "magnetic_order": "none"}, "run_times": {"this_property": ["HSE06 single point (22 atoms, 25 k-points): 15 s on 16 vCPUs (AMD EPYC).", "HSE06 DFPT permittivity and Born charges with their ground state (22 atoms, 25 k-points, further k-points of its own for the field's response): 2.4 min on 16 vCPUs (AMD EPYC).", "Together these used 42 vCPU-minutes."]}}